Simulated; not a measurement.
{"formula": "Sb3AsTe6", "space_group": "P2_1/m", "property": "Bader charges", "method": {"name": "r²SCAN+rVV10, with Bader's analysis of the density", "program": "our DFT code", "known_error": "In our tests on over 100 crystals, our DFT code's and VASP's mean charges of an element differed by 0.01 e in the median, and by about 0.3 e at most, in perchlorates, where our DFT code's match a calculation with all the electrons."}, "notes": ["Sites are numbered by element in the order of the structure's list, and are given only where an element's atoms differ by 0.05 e or more.", "A Bader charge is not an oxidation state: in a salt it's usually smaller, and in an alloy it also counts how the atoms share the space.", "Our own script averages the atoms' charges, and gives any maximum of the density on a bond between two like atoms of a non-metal or metalloid to those atoms.", "The values leave out spin–orbit coupling.", "The remaining notes are on the crystal's structure and ground state.", "Without spin–orbit coupling, a narrow gap in r²SCAN+rVV10 of a compound of Sb, Te, Hg or Tl can be too wide as well as too narrow."], "caution": "The crystal's structure or ground state is in some doubt; see the notes after the results.", "structure": {"cell": {"a": 13.157, "b": 4.196, "c": 13.163, "beta": 112.34}, "sites": [["Sb", "2e", 0.0626, 0.25, 0.3101], ["Sb", "2e", 0.4157, 0.25, 0.8566], ["Sb", "2e", 0.6474, 0.25, 0.5666], ["As", "2e", 0.8007, 0.25, 0.0378], ["Te", "2e", 0.0518, 0.25, 0.9119], ["Te", "2e", 0.249, 0.25, 0.2529], ["Te", "2e", 0.399, 0.25, 0.0683], ["Te", "2e", 0.4418, 0.25, 0.6136], ["Te", "2e", 0.768, 0.25, 0.2225], ["Te", "2e", 0.8678, 0.25, 0.5258]], "relaxed_in": "r²SCAN+rVV10", "starting_structure": "a calculated one from the Alexandria database"}, "values": {"mean_charges_e": {"Sb": 0.6, "As": 0.13, "Te": -0.32}, "charges_of_unlike_sites_e": {"Sb1": 0.53, "Sb2": 0.61, "Sb3": 0.66, "Te1": -0.15, "Te2": -0.39, "Te3": -0.35, "Te4": -0.47, "Te5": -0.22, "Te6": -0.37}, "mean_basin_volumes_Å3": {"Sb": 26.3, "As": 23.9, "Te": 38.9}}, "ground_state": {"method": "r²SCAN+rVV10", "program": "our DFT code", "energy_above_hull_meV_per_atom": 42, "magnetic_order": "none"}, "notes_on_the_results": {"notes": ["The remaining notes are on the crystal's structure and ground state.", "The ground state's band edges weren't searched for again with spin–orbit coupling, so its gap with that may be too wide."]}, "run_times": {"this_property": ["Our DFT code, r²SCAN+rVV10 single point with Bader charges (20 atoms, 56 k-points): 24 s on 16 vCPUs (AMD EPYC)."]}}